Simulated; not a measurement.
{"formula": "BaYAuSe2S", "space_group": "Cmcm", "property": "dielectric response", "method": {"name": "r²SCAN perturbation theory for the field, and r²SCAN+rVV10 finite displacements for the vibrations, at 0 K", "program": "dft", "known_error": "In our tests against measurements, in r²SCAN, electronic permittivities over 5, in transition metals' compounds, were typically 16% too high (12 crystals)."}, "notes": ["In our tests on crystals that have gaps under 1.5 eV and no Pb or Bi, the electronic permittivity was up to 40% off.", "The indices and the reflectance, at normal incidence, hold well below the gap and above the vibrations, and the polarisability is by Clausius and Mossotti's relation. A single permittivity is a mean over directions, and the single index and the reflectance follow from the mean electronic permittivity. The principal indices are listed lowest first, and the birefringence is their spread.", "Tensors have x along a and y in the plane of a and b, and a Born tensor is that of the atom at its site's listed position, with a row for each direction of the field.", "The listed frequencies are harmonic, at Γ and transverse, with each degenerate set given once, and a negative one is imaginary. Stability away from Γ wasn't calculated.", "The values leave out spin–orbit coupling.", "The remaining notes are on the crystal's structure and ground state.", "The gap in r²SCAN+rVV10 is typically 20 to 30% too narrow, by our tests."], "caution": "Some of these results are doubtful; see the notes after them.", "structure": {"cell": {"a": 4.178, "b": 13.93, "c": 10.431}, "sites": [["Ba", "4c", 0, 0.2577, 0.25], ["Y", "4a", 0, 0, 0], ["Au", "4c", 0, 0.5316, 0.25], ["Se", "8f", 0, 0.3593, 0.5491], ["S", "4c", 0, 0.9264, 0.25]], "relaxed_in": "r²SCAN+rVV10", "starting_structure": "a calculated one from the Open Quantum Materials Database"}, "values": {"static_permittivity": null, "electronic_permittivity": 7.15, "ionic_permittivity": null, "refractive_index": 2.67, "principal_refractive_indices": [2.572, 2.716, 2.732], "birefringence": 0.161, "reflectance_below_the_gap": 0.208, "electronic_polarisability_Å3_per_formula_unit": 24.4, "static_permittivity_tensor": null, "electronic_permittivity_tensor": [[7.47, 0, 0], [0, 6.61, 0], [0, 0, 7.38]], "born_charges_e": [{"site": "Ba", "mean": 3.01, "tensor": [[2.58, 0, 0], [0, 3.65, 0], [0, 0, 2.79]]}, {"site": "Y", "mean": 3.76, "tensor": [[4.38, 0, 0], [0, 2.42, 0.48], [0, 0.43, 4.48]]}, {"site": "Au", "mean": 0.63, "tensor": [[0.77, 0, 0], [0, 0.59, 0], [0, 0, 0.54]]}, {"site": "Se", "mean": -2.39, "tensor": [[-2.56, 0, 0], [0, -2.26, 0.13], [0, 0.21, -2.36]]}, {"site": "S", "mean": -2.62, "tensor": [[-2.61, 0, 0], [0, -2.15, 0], [0, 0, -3.09]]}], "infrared_active_frequencies_cm-1": [-16, 55, 62, 74, 85, 93, 102, 137, 138, 147, 181, 188, 193, 212, 229, 237], "permittivity_that_each_adds": null, "other_optical_frequencies_cm-1": [12, 46, 49, 58, 67, 82, 83, 116, 122, 134, 134, 148, 170, 178, 227, 240, 248], "highest_polar_longitudinal_frequency_cm-1": 261}, "ground_state": {"method": "r²SCAN+rVV10", "program": "dft", "energy_above_hull_meV_per_atom": 28, "magnetic_order": "none"}, "notes_on_the_results": {"notes": ["The static permittivity is too unsure to count as a result. A polar vibration, at 16i cm⁻¹, is too near zero to tell whether the crystal would distort, since for such a vibration a real frequency under 20 cm⁻¹ can't be told from an imaginary one. From the electrons and the real vibrations alone, the static permittivity would be 16.2 along a, 13.6 along b and 17.5 along c, with a mean of 15.8.", "The lowest optical vibration's kinetic energy is 64% Au and 24% Se, and the highest one's 96% S.", "The structure's symmetry forbids piezoelectricity."]}, "run_times": {"this_property": ["r²SCAN+rVV10 finite-difference Γ-point phonons with their ground state (12 atoms, 81 k-points): 2.6 min on 16 vCPUs (Intel Xeon).", "r²SCAN DFPT permittivity and Born charges with their ground state (12 atoms, 81 k-points, further k-points of its own for the field's response): 72 s on 16 vCPUs (Intel Xeon).", "Together these used 61 vCPU-minutes."]}}